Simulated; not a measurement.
{"formula": "CaAgScCl6", "space_group": "P-31c", "property": "refractive index and optical absorption", "method": {"name": "r²SCAN+rVV10 by independent particles, moved to HSE06's gap, without excitons, local fields, phonons or spin–orbit coupling", "program": "dft", "known_error": "In our tests on 54 crystals with direct gaps over 1.2 eV, it missed the refractive index measured below the gap by 3% on average, while Abbe numbers were about a quarter too high, and absorption near the edge was often only half the measured."}, "notes": ["The onsets rest on HSE06's gap, which is too narrow in such halides, and leave out excitons, which lower a real edge and so take back part of that error. In our tests on five, that gap lay from 1.5 eV under the measured edge of absorption to 0.3 above it.", "Coordinates of k are in the reciprocal axes of the conventional cell.", "The remaining notes are on the crystal's structure and ground state.", "r²SCAN+rVV10 puts Cu's and Ag's filled d levels too high, so such a compound's gap is typically 1 to 2 eV too narrow, and can close."], "structure": {"cell": {"a": 6.658, "c": 11.63}, "sites": [["Ag", "2b", 0, 0, 0], ["Ca", "2c", "1/3", "2/3", 0.25], ["Sc", "2d", "2/3", "1/3", 0.25], ["Cl", "12i", 0.0258, 0.3606, 0.6271]], "relaxed_in": "r²SCAN+rVV10", "starting_structure": "a calculated one from the Alexandria database"}, "values": {"refractive_index_at_long_wavelengths": 1.83, "electronic_permittivity": 3.34, "refractive_index_at_589_nm": 1.87, "refractive_index_at_589_nm_by_polarisation": {"across c": 1.87, "along c": 1.86}, "birefringence_at_long_wavelengths": 0.016, "birefringence_at_589_nm": 0.015, "abbe_number": 30, "onset_of_direct_absorption_at_1_per_μm_eV": 4.66, "onset_above_band_gap_eV": 0.23, "onset_of_direct_absorption_at_10_per_μm_eV": 4.77, "direct_absorption_at_589_nm_per_μm": 0, "efficiency_of_an_ideal_solar_cell_0.5_μm_thick_by_direct_absorption_percent": 0.0}, "ground_state": {"method": "r²SCAN+rVV10", "program": "dft", "energy_above_hull_meV_per_atom": 15, "magnetic_order": "none"}, "notes_on_the_results": {"notes": ["Every transition is moved up by 1.26 eV, which makes the least direct gap 4.48 eV, as in HSE06. The band gap in HSE06 is 4.43 eV, and without phonons nothing is absorbed between the two.", "The transition across r²SCAN+rVV10's least direct gap, at a point near k = (0.34, 0.31, 0.43), is forbidden or nearly so: its Kane energy 2|p|²/m is under 0.01 eV. The first transition at that point whose mean Kane energy is 1 eV or more lies 1.78 eV higher.", "The polarisations' onsets lie close together: their spread, from where one reaches 1 per μm to where all do, is 0.03 eV.", "Up to 11 eV, the mean ε₂, smoothed by 0.1 eV, has peaks of 2.3 at 4.9 eV, 3.4 at 6.4 eV and 3.8 at 8.8 eV."]}, "run_times": {"this_property": ["HSE06 single point with band energies (18 atoms, 18 k-points, bands at 4 k-points): 27 s on 16 vCPUs (Intel Xeon).", "r²SCAN+rVV10 single point with independent-particle optics (18 atoms, 48 k-points, 184 bands, k·p interpolation between the k-points): 77 s on 4 vCPUs (Intel Xeon).", "r²SCAN+rVV10 single point with independent-particle optics (18 atoms, 48 k-points, 1 k-point for the optics, 56 empty bands): 50 s on 4 vCPUs (Intel Xeon).", "Together these used 16 vCPU-minutes."]}}